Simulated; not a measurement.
{"property": "core-level binding energies and their shifts (XPS)", "surface": "bare Pd(111)", "species": "SiH2Cl2 (dichlorosilane), after a reaction on the surface. It is split into Cl2Si (bonded to the surface's Pd) and 2 × H (bonded to the surface's Pd). Within the adsorbate 2 Si–H bonds opened.", "structure_from": "r²SCAN+rVV10 in our DFT code relaxed it, after a search with a learned potential. That search was for the whole adsorbate and met this product on the way, so other products may lie lower, and the barrier to it wasn't calculated. In that functional it lies at -3.44 eV from the clean slab and the free adsorbate.", "series": ["Core levels of the products of the adsorption of the chlorosilanes on bare Pd(111), changing the number of Cl", "Core levels of the products of the adsorption of the disubstituted silanes, SiH2X2, on bare Pd(111), changing the group X", "Core levels of the products of the adsorption of SiH2Cl2 on the close-packed faces of bare metals, changing the metal"], "slab": "The slab was cut from the bulk crystal, with 4 atomic layers. The lowest 2 are held at the bulk's places. Here its cell has 64 Pd, Si, 2 H and 2 Cl in all, on 1.05 nm², which makes 0.95 of the added species per nm².", "definition": "A binding energy is the energy that takes one electron out of that atom's core shell, with the other electrons relaxed and the nuclei held, as in the main line of an X-ray photoelectron spectrum (XPS). It counts from the Fermi level. For a shift from a gas, the clean face's work function is added. A shift is this line less the other, so that a positive one is a higher binding energy. Its initial-state part is the change in the depth of the shell's Kohn–Sham level without a hole, and its final-state part is the rest, which is negative where the hole is better screened. Satellites, multiplets and vibrations are left out.", "method": "Plane-wave PAW DFT in VASP 6.6.1, in r²SCAN, RPBE and PBEsol, all on that one structure, with a cutoff of 450 eV, real-space projectors, Gaussian smearing of 0.15 eV, a shifted 3×3 mesh, and the Coulomb kernel cut off across the vacuum. The PAW files are Pd, Si_GW, H and Cl_GW. Each energy is the difference of two self-consistent total energies, with and without the hole (ΔSCF). The hole is spherical and has no spin, and the rest of the core is frozen. The runs have no spin. The electron goes to the Fermi level. Our own classical correction, for a charge and its mirror image with the calculated dipole, takes out the repulsion of the hole's periodic images. Charges are Bader's, from critic2, and count the hole's own. They're only a rough guide to a shift, since a hole makes its atom's basin swell, and the border between two atoms of one element moves easily. So a species' gain of Bader electrons overstates what the hole draws from the slab, most of all where its atom is bonded to the surface. A bond here is a distance within about 0.4 Å of the sum of two covalent radii. For H that is 0.3 Å, so a line's fragment may be named without an H that bridges to the surface.", "scale": "The calculation gives only differences, so each functional is made to match one measured line of each element, which no shift depends on: Si 2p3/2 at 107.1 eV in SiH4 gas (our estimate from the 107.3 eV that Ozaki et al., 2016 give for Si 2p, which we take for the doublet's centre); Cl 2p3/2 at 207.39 eV in HCl gas (as given by Beach, 1985); Pd 3d5/2 at 335.08 eV from the Fermi level in palladium (as given by NIST Technical Note 1289).", "known_errors": "Our lab check was on faces of metals, clean and with atoms or small molecules. r²SCAN missed 19 measured shifts of the substrate's own top atoms by 0.07 eV on average, or 20% of their mean size (RPBE by 0.06 eV and PBEsol by 0.06 eV), and by 0.1 at most, and had the right sign in 15 of the 15 of 0.2 eV or more. It missed 34 binding energies by 0.20 eV on average, or 0.05% (RPBE by 0.26 eV and PBEsol by 0.27 eV), and by 0.7 at most. In a change of those from one species or surface to another it missed by 0.29 eV, or 23% of the changes' mean size. That met our own marks. It had no case like this one, with such a species on this sort of substrate, so these values' errors may be larger. On the molecules by which we chose the PAW files, r²SCAN's shifts differed on average from those of all-electron PySCF, whose whole core relaxes, by 0.18 eV for Si (7%; 6 molecules; 0.11 eV in the final-state part alone), 0.09 eV for Cl (3%; 7 molecules; 0.03 eV in the final-state part alone) and 0.12 eV for Pd (in a shift of only 0.0; 2 molecules; 0.01 eV in the final-state part alone). In tests on Al, Cu or Ru, a line moved by 0.02 eV on average and 0.07 at most with the holes twice as far apart, at the same coverage (6 holes, in PBEsol); by 0.01 eV on average and 0.02 at most with a finer k-mesh (6 holes, in PBEsol); by 0.04 eV on average and 0.14 at most with a cutoff of 600 eV and exact projectors (6 holes, in r²SCAN). At the top of a tall species the holes' distance moved one by 0.11 eV. No thicker slab of a metal was tested. No shift of a surface species from a free molecule was checked against measurements, and such a one also has the error of the face's vacuum level. The lines are for this coverage, and include the field of the species in the other cells. In three PBEsol tests outside metals, a quarter of the coverage moved a line by 0.14 to 0.37 eV, or 14 to 27% of the species' change to the vacuum level. A line also depends on its structure: bonds 0.02 Å shorter moved one molecule's Hf 4f by 0.22 eV.", "substrate": {"about": "Its own lines are of a hole in a supercell of 64 atoms of the bulk crystal, at the slab's calculated lattice. The scales' crystals have lattices of their own, so even a pure metal's line can differ a little from the one that sets its scale.", "binding_energy_eV": {"Pd 3d5/2": {"r²SCAN": 335.09, "RPBE": 335.09, "PBEsol": 335.09}}, "clean_face's_work_function_eV": {"r²SCAN": 5.28, "RPBE": 5.08, "PBEsol": 5.4}, "work_function_with_the_species_in_r²SCAN_eV": 5.42}, "lines": [{"line": "Si 2p3/2", "atom": "Si1", "which_is": "Si in Cl2Si, bonded to 2 Cl, and to 3 Pd of the surface", "atoms_like_it_with_itself": 1, "bond_lengths_ang": {"Cl": [2.06, 2.09], "surface Pd": [2.25, 2.26, 2.61]}, "height_over_the_clean_face's_outermost_heavy_atom_ang": 1.8, "binding_energy_eV": {"r²SCAN": 100.6, "RPBE": 100.59, "PBEsol": 100.63}, "shifts": [{"from": "free SiH2Cl2's Si bonded to 2 H and 2 Cl", "eV": {"r²SCAN": -2.97, "RPBE": -3.03, "PBEsol": -2.7}, "initial-state_part_in_r²SCAN_eV": 0.51, "final-state_part_in_r²SCAN_eV": -3.48}], "in_r²SCAN": {"bader_charge_without_and_with_the_hole_e": [2.11, 1.16], "species'_gain_of_bader_electrons_with_the_hole": 1.52, "correction_for_the_hole's_images_already_included_eV": 0.0}}, {"line": "Cl 2p3/2", "atom": "Cl2", "which_is": "Cl in Cl2Si, bonded to Si", "atoms_like_it_with_itself": 2, "bond_lengths_ang": {"Si": [2.06]}, "height_over_the_clean_face's_outermost_heavy_atom_ang": 3.3, "binding_energy_eV": {"r²SCAN": 198.65, "RPBE": 198.66, "PBEsol": 198.61}, "shifts": [{"from": "free SiH2Cl2's Cl bonded to Si", "eV": {"r²SCAN": -2.53, "RPBE": -2.64, "PBEsol": -2.45}, "initial-state_part_in_r²SCAN_eV": 0.13, "final-state_part_in_r²SCAN_eV": -2.66}], "in_r²SCAN": {"bader_charge_without_and_with_the_hole_e": [-0.72, -0.06], "species'_gain_of_bader_electrons_with_the_hole": 0.72, "range_of_the_like_atoms'_initial-state_shifts_from_this_one_eV": [0.0, 0.27], "correction_for_the_hole's_images_already_included_eV": -0.07}}, {"line": "Pd 3d5/2", "atom": "Pd3", "which_is": "surface Pd bonded to H and 9 Pd, and to Si of the species", "atoms_like_it_with_itself": 1, "bond_lengths_ang": {"H": [1.84], "Pd": "2.75 to 2.85", "species Si": [2.26]}, "height_over_the_clean_face's_outermost_heavy_atom_ang": 0.1, "binding_energy_eV": {"r²SCAN": 336.11, "RPBE": 336.01, "PBEsol": 335.95}, "shifts": [{"from": "the substrate's own line", "eV": {"r²SCAN": 1.03, "RPBE": 0.93, "PBEsol": 0.86}, "initial-state_part_in_r²SCAN_eV": 0.4, "final-state_part_in_r²SCAN_eV": 0.63}], "in_r²SCAN": {"bader_charge_without_and_with_the_hole_e": [-0.3, -0.02], "correction_for_the_hole's_images_already_included_eV": 0.0}}, {"line": "Pd 3d5/2", "atom": "Pd4", "which_is": "surface Pd bonded to H and 9 Pd", "atoms_like_it_with_itself": 5, "bond_lengths_ang": {"H": [1.78], "Pd": "2.70 to 2.80"}, "height_over_the_clean_face's_outermost_heavy_atom_ang": 0.0, "binding_energy_eV": {"r²SCAN": 335.08, "RPBE": 335.05, "PBEsol": 335.03}, "shifts": [{"from": "the substrate's own line", "eV": {"r²SCAN": 0.0, "RPBE": -0.03, "PBEsol": -0.06}, "initial-state_part_in_r²SCAN_eV": -0.28, "final-state_part_in_r²SCAN_eV": 0.28}], "in_r²SCAN": {"bader_charge_without_and_with_the_hole_e": [0.01, 0.19], "range_of_the_like_atoms'_initial-state_shifts_from_this_one_eV": [-0.07, 0.03], "correction_for_the_hole's_images_already_included_eV": 0.0}}, {"line": "Pd 3d5/2", "atom": "Pd5", "which_is": "surface Pd bonded to 9 Pd, and to Si of the species", "atoms_like_it_with_itself": 1, "bond_lengths_ang": {"Pd": "2.73 to 2.80", "species Si": [2.61]}, "height_over_the_clean_face's_outermost_heavy_atom_ang": 0.1, "binding_energy_eV": {"r²SCAN": 335.11, "RPBE": 335.08, "PBEsol": 335.06}, "shifts": [{"from": "the substrate's own line", "eV": {"r²SCAN": 0.02, "RPBE": -0.01, "PBEsol": -0.02}, "initial-state_part_in_r²SCAN_eV": -0.24, "final-state_part_in_r²SCAN_eV": 0.26}], "in_r²SCAN": {"bader_charge_without_and_with_the_hole_e": [-0.01, 0.2], "correction_for_the_hole's_images_already_included_eV": 0.0}}, {"line": "Pd 3d5/2", "atom": "Pd6", "which_is": "surface Pd bonded to 9 Pd, and to Si of the species", "atoms_like_it_with_itself": 1, "bond_lengths_ang": {"Pd": "2.70 to 2.85", "species Si": [2.25]}, "height_over_the_clean_face's_outermost_heavy_atom_ang": 0.1, "binding_energy_eV": {"r²SCAN": 335.9, "RPBE": 335.8, "PBEsol": 335.74}, "shifts": [{"from": "the substrate's own line", "eV": {"r²SCAN": 0.81, "RPBE": 0.72, "PBEsol": 0.66}, "initial-state_part_in_r²SCAN_eV": 0.23, "final-state_part_in_r²SCAN_eV": 0.58}], "in_r²SCAN": {"bader_charge_without_and_with_the_hole_e": [-0.36, -0.09], "correction_for_the_hole's_images_already_included_eV": 0.0}}], "agreement_of_the_functionals": {"shifts_whose_sign_they_agree_on": 4, "shifts_whose_sign_they_disagree_on": 0, "other_shifts_within_0.1_eV_of_zero_in_one_or_more": 2, "their_mean_span": "0.16 eV, or 13% of the shifts' mean size"}, "clean_face's_top_atoms'_binding_energies_in_r²SCAN_eV": ["Pd bonded to 9 Pd, 0.0 Å deep: 334.83", "Pd bonded to 12 Pd, 2.2 Å deep: 335.02"], "structure": {"about": "In Å, with z along the outward normal. The atoms with lines are numbered, and the rest of the species and the slab's nearest atoms follow.", "cell_ang": [[11.004, 0.0, 0.0], [-5.502, 9.529, 0.0], [0.0, 0.0, 20.0]], "atoms": ["Si1 0.00 0.00 0.00", "Cl2 -1.25 0.70 1.49", "Pd3 -1.07 -1.06 -1.69", "Pd4 1.66 -5.78 -1.74", "Pd5 1.69 -1.03 -1.70", "Pd6 0.35 1.41 -1.72", "Cl 1.53 -0.89 1.11", "H 3.06 -6.55 -0.95", "H -2.52 -1.87 -0.91", "Pd 0.32 -3.44 -1.77", "Pd 1.70 3.75 -1.78", "Pd -1.06 -5.79 -1.78", "Pd 3.06 -3.39 -1.77", "Pd 3.09 1.38 -1.77", "Pd -1.04 3.77 -1.74", "Pd 4.43 -1.02 -1.78", "Pd -2.44 -3.45 -1.74", "Pd 0.30 -8.18 -1.77", "Pd 0.32 -5.00 -4.03", "Pd 1.69 2.15 -4.02", "Pd -2.44 1.35 -1.72", "Pd 1.70 -7.38 -4.01", "Pd -1.06 -2.61 -4.01", "Pd -1.06 2.15 -4.01", "Pd 3.07 -4.99 -4.02", "Pd 0.31 -0.23 -4.00", "Pd -3.86 -1.01 -1.73", "Pd 1.68 -2.60 -4.02", "Pd 3.06 -0.23 -4.02", "Pd -2.44 -0.23 -4.00"]}, "run_times": ["the ground state of a slab in VASP, in PBEsol and then RPBE and then r²SCAN (69 atoms): 2,633 s on 16 vCPUs (AMD EPYC).", "a core hole of a slab in VASP, in PBEsol and then RPBE and then r²SCAN, 6 runs (69 atoms): 1,374 to 2,302 s each on 16 vCPUs (AMD EPYC, Intel Xeon)."]}